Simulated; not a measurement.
{"formula": "CsTlCaBr6", "space_group": "P312", "property": "spin–orbit splittings at the band edges", "method": {"name": "r²SCAN with spin–orbit coupling", "program": "dft", "known_error": "In our tests on 11 semiconductors with no atom heavier than tellurium, r²SCAN's split-off energies were typically 5% under the measured ones (in Carrier and Wei, arXiv:cond-mat/0403409), while its gaps are usually too narrow, and its spin splittings have had only one test against measurement (Sakano et al., arXiv:1205.3005)."}, "notes": ["The bands, and so the gap, were made self-consistent with spin–orbit coupling, with no atom moved.", "Coordinates of k are in the reciprocal axes of the conventional cell.", "The remaining notes are on the crystal's structure and ground state.", "The gap of a halide in r²SCAN+rVV10 is typically 25 to 35% too narrow, by our tests.", "With spin–orbit coupling a gap in r²SCAN+rVV10 is usually too narrow, so it needn't be nearer the real one than the gap without."], "structure": {"cell": {"a": 7.29, "c": 7.891}, "sites": [["Cs", "1a", 0, 0, 0], ["Tl", "1d", "1/3", "2/3", 0.5], ["Ca", "1f", "2/3", "1/3", 0.5], ["Br", "6l", 0.0119, 0.3774, 0.2929]], "relaxed_in": "r²SCAN+rVV10", "starting_structure": "a calculated one from the Alexandria database"}, "values": {"r²SCAN_gap_without_the_coupling_eV": 2.17, "r²SCAN_gap_with_the_coupling_eV": 2.05, "valence_top_at": "near k = (0, 0, 0.33)", "conduction_bottom_at": "Γ", "valence_spin_splitting_meV": 14, "valence_spin_splitting_coefficient_α_eV_Å": 0.06, "conduction_spin_splitting_meV": 0, "conduction_spin_splitting_coefficient_α_eV_Å": "under 0.05"}, "ground_state": {"method": "r²SCAN+rVV10", "program": "dft", "energy_above_hull_meV_per_atom": 49, "magnetic_order": "none"}, "notes_on_the_results": {"notes": ["Without the coupling, neither edge is a threefold level that lies clear of the other bands, so no split-off energy is given.", "Spins at the valence edge: the band's two branches lie 14 meV apart. The edge lies 0.133 Å⁻¹ from A, where time reversal makes them meet, and 4.0 meV higher than the band there. Near A they part by 2αk, with a linear coefficient α of 0.06 eV Å along [0 0 1] and next to nothing across it. The spins keep mostly to one axis, along [0 0 1]. Their component along it makes up 100% of their squared length, with each direction of k weighted by its splitting squared. Rashba's pattern makes up 0% of the spins' squared length, with the same weights.", "Spins at the conduction edge: the band's two branches lie within 1 meV of each other. Near Γ they have no splitting that is linear in k, or one with a coefficient under 0.05 eV Å. The fit gives about 0.049, which is too small to be resolved here."]}, "run_times": {"this_property": ["r²SCAN single point, 2 runs (9 atoms): 11 s (48 k-points) and 15 s (5×5×5 k-mesh) on 4 vCPUs (Intel Xeon).", "r²SCAN single point with band energies, 2 runs (9 atoms, 48 k-points): 12 s (bands at 6 k-points) and 21 s (bands at 34 k-points) on 4 vCPUs (Intel Xeon).", "r²SCAN+SOC single point with band energies (9 atoms, 48 k-points, with a search for the band edges over many further k-points): 35 s on 16 vCPUs (Intel Xeon).", "Together these used 13 vCPU-minutes."]}}